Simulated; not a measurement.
{"formula": "RhTeS2", "space_group": "R-3m", "property": "electric field gradients and quadrupole couplings", "method": {"name": "r²SCAN", "program": "dft", "known_error": "In our tests on 74 crystals, 83 quadrupole couplings of various elements lay typically 10% from the measured ones, and within 25% four times in five, though small ones can be far off."}, "notes": ["The gradients are for atoms at rest. Vzz is the tensor's principal value of largest size. A coupling is the size of eQVzz/h, for the isotope's tabulated quadrupole moment Q (Stone, IAEA, INDC(NDS)-0833, 2021).", "Spin–orbit coupling is left out, which can move the gradients at and beside Te. In our tests it moved some heavy elements' by next to nothing, and Bi's in Bi₂Se₃ by over half."], "caution": "Some of these results are doubtful; see the notes after them.", "structure": {"cell": {"a": 3.571, "c": 23.022}, "sites": [["Rh", "3a", 0, 0, 0], ["Te", "3b", 0, 0, 0.5], ["S", "6c", 0, 0, 0.3847]], "relaxed_in": "r²SCAN", "starting_structure": "a calculated one from the Alexandria database"}, "values": {"sites": {"Rh": {"Vzz_1e21_V_per_m2": 4.07, "asymmetry": 0.0}, "Te": {"Vzz_1e21_V_per_m2": 67.0, "asymmetry": 0.0}, "S": {"Vzz_1e21_V_per_m2": 3.49, "asymmetry": 0.0, "Vzz_axis": "along c (towards a neighbouring Te)", "isotope": "33S", "quadrupole_coupling_size_MHz": 5.86, "highest_NQR_line_MHz": 2.93}}}, "ground_state": {"method": "r²SCAN", "program": "dft", "energy_above_hull_meV_per_atom": 92, "magnetic_order": "none"}, "notes_on_the_results": {"notes": ["By Löwdin's projections, S's p orbital along the axis of Vzz holds 1.41 electrons, and the two across it 1.51 each on average. These counts move charge from anions to cations, so they compare only between sites with like neighbours, and to about 0.03 electron. In our tests an imbalance of under 0.2 electron followed the gradient poorly.", "At Rh and Te, a coarser mesh of k-points may change the gradient by up to a quarter, or by 0.04 × 10²¹ V/m² where it is small."]}, "run_times": {"this_property": ["r²SCAN single point with electric field gradients, 2 runs (4 atoms): 5 s (6,125 k-points) and 10 s (16,000 k-points) on 16 vCPUs (AMD EPYC).", "r²SCAN single point (4 atoms, 2,700 k-points): 27 s on 4 vCPUs (Intel Xeon).", "Together these used 5.8 vCPU-minutes."]}}